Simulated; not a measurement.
{"formula": "SrRhGeN", "space_group": "P4/nmm", "property": "relaxed structure and formation energy", "method": {"name": "r²SCAN", "program": "dft", "known_error": "On compounds other than oxides and halides in our tests, it missed measured formation enthalpies by 0.06 eV per atom and volumes by 1.6% on average. Its competing phases and elements may have used one too. Put on one zero, their energies agreed within 0.13 meV per atom in nine of ten, but about one magnetic run in fifty ended in another state."}, "notes": ["A learned potential took the relaxation's first steps, and DFT finished it. No distortion of lower symmetry was looked for, except any that an order of spins or orbitals brings, so the crystal may be unstable against one.", "The hull is built from a list of measured and predicted phases of these elements, in the same method. Most of those were relaxed by a learned potential and then loosely by DFT, which in a few left the potential's cell as it was.", "In our tests the cohesive energies of 22 transition metals missed by 0.4 eV per atom on average, and a compound carries its elements' errors in proportion.", "The states at the Fermi level are averaged over about 0.1 eV.", "The formation energy is relative to fcc Sr (ferromagnetic in r²SCAN, unlike the real metal; the moments lower that metal by about 8 meV per Sr atom), fcc Rh, diamond Ge and N₂ molecules.", "Our list of phases has no other structure of this formula, so none was compared."], "values": {"formation_energy_eV_per_atom": -0.84, "energy_above_hull_meV_per_atom": 0, "cohesive_energy_eV_per_atom": 4.82, "band_gap_eV": 0.0, "states_at_fermi_level_per_eV_per_atom": 0.12, "unenhanced_sommerfeld_coefficient_mJ_per_K2_per_mol_of_atoms": 0.29, "density_g_per_cm3": 6.48, "volume_Å3_per_atom": 17.76, "magnetic_order": "none", "dimensions_of_bonding": 3, "is_polar": false, "nearest_neighbours_Å": {"Ge–N": 1.8, "Rh–Ge": 2.42, "Sr–N": 2.51}, "neighbours": {"Sr": "5 N (1 at 2.51 and 4 at 2.84 Å) and 4 Ge at 3.36 Å [SrN₅ square pyramid]", "Rh": "4 Ge at 2.42 Å and 4 Rh at 2.84 Å", "Ge": "1 N at 1.80 Å, 4 Rh at 2.42 Å and 4 Sr at 3.36 Å", "N": "1 Ge at 1.80 Å and 5 Sr (1 at 2.51 and 4 at 2.84 Å) [NGeSr₅ octahedron, uneven bonds]"}, "shortest_distances_of_other_pairs_Å": {"Sr–Rh": 3.72, "Sr–Sr": 3.8, "Ge–Ge": 3.91}, "lowest_mixture_of_other_formulas": [{"formula": "SrRh2Ge2", "space_group": "I4/mmm", "share_of_atoms": 0.625, "formation_energy_eV_per_atom": -0.85, "structure_is_from": "the Materials Project"}, {"formula": "SrN2", "space_group": "I4/mmm", "share_of_atoms": 0.375, "formation_energy_eV_per_atom": -0.654, "structure_is_from": "the Materials Project"}], "energy_above_that_mixture_meV_per_atom": -63}, "structure": {"origin_choice": 2, "cell": {"a": 4.023, "c": 8.781}, "sites": [["Sr", "2c", 0.25, 0.25, 0.3561], ["Rh", "2a", 0.75, 0.25, 0], ["Ge", "2c", 0.25, 0.25, 0.8472], ["N", "2c", 0.25, 0.25, 0.6418]], "relaxed_in": "r²SCAN", "before_relaxation": {"source": "a calculated one from the Alexandria database", "space_group": "P4/nmm", "origin_choice": 2, "cell": {"a": 4.068, "c": 8.834}, "sites": [["Sr", "2c", 0.25, 0.25, 0.3557], ["Rh", "2a", 0.75, 0.25, 0], ["Ge", "2c", 0.25, 0.25, 0.8459], ["N", "2c", 0.25, 0.25, 0.6404]]}}, "notes_on_the_results": {"notes": ["Through its 5 N, Sr shares edges with 8 Sr, and corners with 4 Sr (Sr–N–Sr 179°). That count leaves out Rh and Ge.", "The relaxed crystal is itself among the listed phases, one from Alexandria.", "No moments survive from a start with parallel spins.", "Its electrons could fill whole bands, but these overlap the next by at least 0.77 eV."]}, "run_times": {"relaxation_and_ground_state": ["The learned potential PET-MAD, first guess at the structure, which DFT may not use (8 atoms): 20 s on 4 vCPUs (AMD EPYC).", "r²SCAN single point, 4 runs (8 atoms): from 8 s (64 k-points, spin-polarised) to 23 s (576 k-points) on 4 vCPUs (AMD EPYC), summing to 55 s.", "r²SCAN relaxation (8 atoms, 294 k-points, 5 steps): 11 s on 4 vCPUs (AMD EPYC).", "r²SCAN relaxation (8 atoms, 576 k-points, 4 steps): 10 s on 16 vCPUs (AMD EPYC).", "r²SCAN single point with band energies (8 atoms, 294 k-points, bands at 160 k-points): 24 s on 4 vCPUs (AMD EPYC).", "Together these used 10 vCPU-minutes."]}}